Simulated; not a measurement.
{"formula": "Mg3Zr2", "space_group": "R-3m", "property": "relaxed structure and formation energy", "method": {"name": "r²SCAN", "program": "dft", "known_error": "On alloys and other crystals with few anions or none in our tests, it missed measured formation enthalpies by 0.05 eV per atom and volumes by 1.5% on average. Its competing phases and elements may have used any of our builds. Put on one zero, their energies agreed within 0.13 meV per atom in nine of ten, but about one magnetic run in fifty ended in another state."}, "notes": ["A learned potential took the relaxation's first steps, and DFT finished it. No distortion of lower symmetry was looked for, except any that an order of spins or orbitals brings, so the crystal may be unstable against one.", "The hull is built from a list of measured and predicted phases of these elements, in the same method. Most of those were relaxed by a learned potential and then loosely by DFT, which in a few left the potential's cell as it was.", "In our tests the cohesive energies of 22 transition metals missed by 0.4 eV per atom on average, and a compound carries its elements' errors in proportion.", "The states at the Fermi level are averaged over about 0.1 eV.", "A label such as Mg1 counts that element's sites, in the structure's order.", "The formation energy is relative to hcp Mg and ω-Zr (lower in r²SCAN than its usual form).", "Our list of phases has no other structure of this formula, so none was compared."], "structure": {"cell": {"a": 3.227, "c": 38.796}, "sites": [["Mg", "3a", 0, 0, 0], ["Mg", "6c", 0, 0, 0.4002], ["Zr", "6c", 0, 0, 0.1984]], "relaxed_in": "r²SCAN", "before_relaxation": {"source": "a calculated one from the Alexandria database", "space_group": "R-3m", "cell": {"a": 3.223, "c": 38.95}, "sites": [["Mg", "3a", 0, 0, 0], ["Mg", "6c", 0, 0, 0.4002], ["Zr", "6c", 0, 0, 0.1984]]}}, "values": {"formation_energy_eV_per_atom": 0.036, "energy_above_hull_meV_per_atom": 55, "cohesive_energy_eV_per_atom": 3.27, "band_gap_eV": 0.0, "states_at_fermi_level_per_eV_per_atom": 0.55, "unenhanced_sommerfeld_coefficient_mJ_per_K2_per_mol_of_atoms": 1.31, "density_g_per_cm3": 3.64, "volume_Å3_per_atom": 23.32, "magnetic_order": "none", "dimensions_of_bonding": 3, "is_polar": false, "nearest_neighbours_Å": {"Zr–Zr": 3.08, "Mg–Mg": 3.19}, "neighbours": {"Mg1": "12 Mg (6 at 3.19 and 6 at 3.23 Å) [cuboctahedron]", "Mg2": "9 Mg (3 at 3.19 and 6 at 3.23 Å) and 3 Zr at 3.23 Å [cuboctahedron]", "Zr": "9 Zr (3 at 3.08 and 6 at 3.23 Å) and 3 Mg at 3.23 Å [cuboctahedron]"}, "lowest_mixture_of_other_formulas": [{"formula": "MgZr", "space_group": "P4/nmm", "share_of_atoms": 0.8, "formation_energy_eV_per_atom": -0.023, "structure_is_from": "OQMD"}, {"formula": "Mg", "share_of_atoms": 0.2}], "energy_above_that_mixture_meV_per_atom": 55}, "notes_on_the_results": {"notes": ["The relaxed crystal is itself among the listed phases, one from Alexandria.", "No lower state came from starting with parallel or opposed spins."]}, "run_times": {"relaxation_and_ground_state": ["The learned potential PET-MAD, first guess at the structure, which DFT may not use (5 atoms): 10 s on 4 vCPUs (AMD EPYC).", "r²SCAN single point, 11 runs: from 5 s (5 atoms, 289 k-points, light settings) to 11 s (5 atoms, 289 k-points, spin-polarised, light settings) on 4 vCPUs (AMD EPYC), summing to 84 s.", "r²SCAN single point, 2 runs (10 atoms, spin-polarised, light settings): 8 s (196 k-points) and 9 s (200 k-points) on 16 vCPUs (AMD EPYC).", "r²SCAN relaxation (5 atoms, 361 k-points, 5 steps): 11 s on 4 vCPUs (AMD EPYC).", "r²SCAN single point with band energies (5 atoms, 400 k-points, bands at 208 k-points): 18 s on 4 vCPUs (AMD EPYC).", "Together these used 13 vCPU-minutes."]}}